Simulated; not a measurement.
{"formula": "MgRh3Ga2", "space_group": "P4/mmm", "property": "optical response and colour of a metal", "method": {"name": "r²SCAN", "program": "dft", "known_error": "In our tests on 21 metals, its reflectance near 633 nm missed the measured one by 4 percentage points in the median, but by 19 to 28 in copper, TiN and AuAl₂, and in an earlier test by 38 in VN."}, "notes": ["The spectrum is that of independent particles, without local fields or spin–orbit coupling. The free electrons' damping isn't calculated, but taken as 0.1 eV. The transitions between bands are smeared by 0.1 eV, and their lifetimes, which would smooth peaks and dips, are left out.", "A reflectance is a flat surface's at normal incidence, and the colour is that of its mirror reflection in daylight. They and ε are means over polarisations. The film is free-standing and has that mean ε, and the sunlight is AM1.5G. The sphere is far smaller than the wavelength, and a value for a range is a mean over photon energy.", "The lowest plasmon is taken as the first energy at which ε₁ rises through zero with an ε₂ under 2, or under 5 if that zero is sharp. The strongest peak of energy loss can lie far higher. Over 8 eV ε₁ often grazes zero, so the plasmon can be many eV wide, and another zero could have counted. Its energy hasn't been tested against measurement."], "structure": {"cell": {"a": 3.025, "c": 9.097}, "sites": [["Mg", "1a", 0, 0, 0], ["Rh", "1d", 0.5, 0.5, 0.5], ["Rh", "2h", 0.5, 0.5, 0.1803], ["Ga", "2g", 0, 0, 0.3322]], "relaxed_in": "r²SCAN", "starting_structure": "a calculated one from the Open Quantum Materials Database"}, "values": {"unscreened_plasma_energy_of_free_electrons_eV": 4.9, "least_unscreened_plasma_energy_over_polarisations_eV": 4.32, "polarisation_of_plasmon_and_onset": "across c", "lowest_plasmon_eV": 18.89, "interband_onset_eV": null, "reflectance_percent": {"450 nm": 49, "550 nm": 50, "633 nm": 51, "650 nm": 51}, "permittivity_at_633_nm": {"ε1": 1.1, "ε2": 18}, "interband_ε2": {"0.5 eV": 17, "0.75 eV": 23, "1 eV": 22, "1.25 eV": 21, "1.5 eV": 22, "2 eV": 17, "3 eV": 12, "5 eV": 5.1}, "colour_CIELAB": {"L*": 76, "a*": 0, "b*": 1, "C*": 1}, "sunlight_absorbed_by_an_opaque_piece_percent": 45, "daylight_through_a_10_nm_film_percent": 26, "width_of_hyperbolic_range_eV": 0.0, "absorption_of_a_small_sphere_in_water_um2_per_um3": {"400 to 700 nm": 17, "700 to 1350 nm": 6.4}, "mean_interband_ε2_from_800_to_2500_nm": 21}, "ground_state": {"method": "r²SCAN", "program": "dft", "energy_above_hull_meV_per_atom": 37, "magnetic_order": "none"}, "notes_on_the_results": {"notes": ["The free electrons' plasma energy is 4.90 eV (5.2 across c and 4.3 along c). The plasmon is given for light polarised across c, where the crystal conducts best. That polarisation's ε₁ first rises through zero at 1.18 eV, but with an ε₂ of 21 that is too damped to count as a plasmon. The lowest zero that is sharp, or has little loss, is the plasmon at 18.89 eV.", "Up to 8 eV, the mean ε₂ of the transitions between bands has local peaks of 25 at 0.9 eV and 8.2 at 6.2 eV. For light polarised across c, the ε₂ of the transitions between bands is already over 1 at 0.3 eV, the lowest energy that is looked at, so no onset is given. A clear window, in which it stays under 1 just above the plasmon, is looked for only where the plasmon lies under 5 eV.", "At 633 nm, by axis, ε is 1.7 + 17i across c and −0.11 + 18i along c. Depending on the polarisation, it reflects 50% across c and 52% along c, a contrast of 2 points.", "Between 0.5 and 5 eV, a small sphere of it in water absorbs with its most prominent peak at 4.30 eV, where its cross-section for each volume is 59 μm² per μm³ and ε is −0.33 + 6.1i for the polarisation that absorbs most. The sphere's plasmon needs ε₁ near −3.5 and a small ε₂.", "From 1.48 eV to 2.04 eV, ε₁ is negative for one polarisation and positive for another, and that is the widest of several such stretches. But to count as hyperbolic it has to be larger in size than ε₂ in both, and no such range is 0.05 eV wide. Within that stretch it comes nearest at 1.72 eV, where ε is 0.66 + 19i across c and −0.54 + 21i along c.", "The remaining notes are on the crystal's structure and ground state.", "The crystal lies 37 meV per atom above another structure of this formula, one built by analogy with a form of TmRh₃Ga₂, in space group P-3m1."]}, "run_times": {"this_property": ["r²SCAN single point with independent-particle optics (6 atoms, 726 k-points, 363-point k-mesh for the optics, 86 bands, k·p interpolation between the k-points): 77 s on 4 vCPUs (Intel Xeon)."]}}